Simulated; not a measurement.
{"formula": "K4V2O7", "space_group": "C2/m", "property": "orbital make-up of the electronic states", "method": {"name": "r²SCAN, with Löwdin's projections of the states", "program": "our DFT code", "known_error": "In our tests on 61 crystals, our DFT code and VASP agreed within 0.05 eV on a centre and 1 point on a share nine times in ten, but another choice of orbitals often changes a share by 10 to 60% of itself, and typically moves a centre by 0.1 eV, or by 0.3 for an early metal's d and 0.7 for a metal's p."}, "notes": ["Our DFT code projects the states on free atoms' orbitals, made orthogonal by Löwdin's method, and our own script averages over energy, so counts and shares are approximate.", "A shell's centre is the mean energy of the middle 80% of its filled states, over all its element's atoms, and its marks are the means around their 10% and 90% points. Its count includes its share of the bonds, so a formally empty shell has one too.", "What a shell has below the lowest energy that is counted, as in the 2s bands of N, O and F, is left out, so its count can be short.", "Energies are from the valence-band top, and states are counted down to −12 eV, or −17 for K 3p. A shell may have gaps between its marks, so its centre is a mean and needn't be a level. Weight in a distant band can pull a mark far out, and the centre too.", "The shares of the highest filled and the lowest empty state are means over any states that are degenerate with them. Those within 0.3 eV can differ, since a flatter band nearby can outweigh that state.", "The rest of the states lies in shells that aren't named, such as most elements' outer s, or in no orbital, as between the atoms. Most metals' empty p shells aren't projected on, so their neighbours' counts and shares take in part of that weight.", "The remaining notes are on the crystal's structure and ground state.", "In a chromate or an alkali metal's vanadate, the gap in r²SCAN can be too wide, as four were by 15 to 23% in our tests."], "values": {"filled_shells": {"K 3p": {"electrons_per_atom": 6.0, "centre_eV": -11.51, "lower_mark_eV": -11.7, "upper_mark_eV": -11.1}, "V 3d": {"electrons_per_atom": 3.0, "centre_eV": -2.65, "lower_mark_eV": -3.6, "upper_mark_eV": -2.0}, "O 2p": {"electrons_per_atom": 4.9, "centre_eV": -1.6, "lower_mark_eV": -3.1, "upper_mark_eV": -0.3}}, "shares_within_0.3_eV_of_the_valence_band_top_percent": {"O 2p": 98, "the rest": 2}, "shares_within_0.3_eV_of_the_conduction_band_bottom_percent": {"V 3d": 68, "O 2p": 26, "the rest": 6}, "shares_of_the_highest_filled_state_percent": {"O 2p": 99, "the rest": 1}, "shares_of_the_lowest_empty_state_percent": {"V 3d": 68, "O 2p": 22, "the rest": 10}}, "structure": {"cell": {"a": 10.324, "b": 6.2, "c": 7.211, "beta": 102.11}, "sites": [["K", "2a", 0, 0, 0], ["K", "2c", 0, 0, 0.5], ["K", "4i", 0.3236, 0, 0.3011], ["V", "4i", 0.3624, 0, 0.7975], ["O", "2b", 0, 0.5, 0], ["O", "4i", 0.2139, 0, 0.8587], ["O", "8j", 0.1198, 0.2781, 0.3289]], "relaxed_in": "r²SCAN", "starting_structure": "a calculated one from the Materials Project"}, "ground_state": {"method": "r²SCAN", "program": "our DFT code", "energy_above_hull_meV_per_atom": 0, "magnetic_order": "none"}, "notes_on_the_results": {"notes": ["The highest energy at which K 3p holds most of the states is −10.99 eV, and the next band begins 6.90 eV above that."]}, "run_times": {"this_property": ["Our DFT code, r²SCAN single point with density of states (13 atoms, 100 k-points, 968-point k-mesh for the density of states): 23 s on 16 vCPUs (AMD EPYC)."]}}